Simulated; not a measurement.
{"formula": "SrRuZn2Ga", "space_group": "P4/mmm", "property": "plasma frequency and Fermi velocity", "method": {"name": "r²SCAN", "program": "The DFT code and BoltzTraP2 26.3.1", "known_error": "In our tests on 28 metals, its plasma frequencies missed the measured ones by 13% in the median and were mostly too high, most of all in the magnets Fe and FeSn, at 1.7 and 2.6 times the measured."}, "notes": ["BoltzTraP2 interpolated the bands from 180 irreducible k-points. The sums over the Fermi surface are at 300 K, without spin–orbit coupling. The plasma frequency is Drude's, unscreened. All electrons are taken to have one mean free path λ, which isn't calculated. Correlations that make electrons heavier are left out."], "structure": {"cell": {"a": 4.825, "c": 4.72}, "sites": [["Sr", "1a", 0, 0, 0], ["Ru", "1d", 0.5, 0.5, 0.5], ["Zn", "2e", 0, 0.5, 0.5], ["Ga", "1c", 0.5, 0.5, 0]], "relaxed_in": "r²SCAN", "starting_structure": "a calculated one from the Alexandria database"}, "values": {"plasma_frequency_eV": 4.26, "rms_fermi_velocity_1e5_m_per_s": 7.03, "resistivity_times_mean_free_path_1e-16_ohm_m2": 20.9, "lowest_plasma_frequency_eV": 3.85, "highest_plasma_frequency_eV": 4.98, "resistivity_times_mean_free_path_along_best_axis_1e-16_ohm_m2": 15.4, "resistivity_times_mean_free_path_along_worst_axis_1e-16_ohm_m2": 25.6}, "ground_state": {"method": "r²SCAN", "program": "dft", "energy_above_hull_meV_per_atom": 10, "magnetic_order": "none"}, "notes_on_the_results": {"notes": ["The plasma frequency is 3.85 eV in the ab plane and 4.98 along c, with a root mean square of 4.26. On their own k-mesh, these sums have 0.31 states per eV and atom at the Fermi level.", "The resistivity times λ is 25.6 × 10⁻¹⁶ Ω m² in the ab plane and 15.4 along c, with a harmonic mean of 20.9."]}, "run_times": {"this_property": ["r²SCAN single point with band energies, 3 runs (5 atoms, 384 k-points): from 13 s (bands at 75 k-points) to 16 s (bands at 320 k-points) on 4 vCPUs (AMD EPYC), summing to 42 s.", "BoltzTraP2, band interpolation and Boltzmann transport, 2 runs (5 atoms, 2 bands): 6 s (75 irreducible k-points) and 6 s (180 irreducible k-points) on 4 vCPUs (Intel Xeon).", "Together these used 3.6 vCPU-minutes."]}}